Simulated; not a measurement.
{"formula": "ScMgCu4Al2", "space_group": "P4/mmm", "property": "plasma frequency and Fermi velocity", "method": {"name": "r²SCAN", "program": "The DFT code and BoltzTraP2 26.3.1", "known_error": "In our tests on 28 metals, its plasma frequencies missed the measured ones by 13% in the median and were mostly too high, most of all in the magnets Fe and FeSn, at 1.7 and 2.6 times the measured."}, "notes": ["BoltzTraP2 interpolated the bands from 168 irreducible k-points. The sums over the Fermi surface are at 300 K, without spin–orbit coupling. The plasma frequency is Drude's, unscreened. All electrons are taken to have one mean free path λ, which isn't calculated. Correlations that make electrons heavier are left out."], "values": {"plasma_frequency_eV": 4.85, "rms_fermi_velocity_1e5_m_per_s": 6.61, "resistivity_times_mean_free_path_1e-16_ohm_m2": 15.1, "lowest_plasma_frequency_eV": 4.25, "highest_plasma_frequency_eV": 5.13, "resistivity_times_mean_free_path_along_best_axis_1e-16_ohm_m2": 13.7, "resistivity_times_mean_free_path_along_worst_axis_1e-16_ohm_m2": 18.8}, "structure": {"cell": {"a": 4.315, "c": 6.142}, "sites": [["Sc", "1a", 0, 0, 0], ["Mg", "1d", 0.5, 0.5, 0.5], ["Cu", "4i", 0, 0.5, 0.2522], ["Al", "1b", 0, 0, 0.5], ["Al", "1c", 0.5, 0.5, 0]], "relaxed_in": "r²SCAN", "starting_structure": "a calculated one from the Open Quantum Materials Database"}, "ground_state": {"method": "r²SCAN", "program": "dft", "energy_above_hull_meV_per_atom": 61, "magnetic_order": "none"}, "notes_on_the_results": {"notes": ["The plasma frequency is 5.13 eV in the ab plane and 4.25 along c, with a root mean square of 4.85. On their own k-mesh, these sums have 0.30 states per eV and atom at the Fermi level.", "The resistivity times λ is 13.7 × 10⁻¹⁶ Ω m² in the ab plane and 18.8 along c, with a harmonic mean of 15.1."]}, "run_times": {"this_property": ["r²SCAN single point with band energies, 2 runs (8 atoms, 392 k-points): 14 s (bands at 75 k-points) and 15 s (bands at 168 k-points) on 4 vCPUs (AMD EPYC).", "r²SCAN single point with band energies (8 atoms, 392 k-points, bands at 320 k-points): 12 s on 16 vCPUs (AMD EPYC).", "BoltzTraP2, band interpolation and Boltzmann transport, 2 runs (8 atoms, 6 bands): 10 s (75 irreducible k-points) and 10 s (168 irreducible k-points) on 4 vCPUs (Intel Xeon).", "Together these used 6.5 vCPU-minutes."]}}